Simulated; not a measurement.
{"formula": "Sc4Cu3Ag", "space_group": "P4/mmm", "property": "relaxed structure and formation energy", "method": {"name": "r²SCAN", "program": "dft", "known_error": "On alloys and other crystals with few anions or none in our tests, it missed measured formation enthalpies by 0.05 eV per atom and volumes by 1.5% on average. Its competing phases and elements may have used any of our builds. Put on one zero, their energies agreed within 0.13 meV per atom in nine of ten, but about one magnetic run in fifty ended in another state."}, "notes": ["A learned potential took the relaxation's first steps, and DFT finished it. No distortion of lower symmetry was looked for, except any that an order of spins or orbitals brings, so the crystal may be unstable against one.", "The hull is built from a list of measured and predicted phases of these elements, in the same method. Most of those were relaxed by a learned potential and then loosely by DFT, which in a few left the potential's cell as it was.", "In our tests the cohesive energies of 22 transition metals missed by 0.4 eV per atom on average, and a compound carries its elements' errors in proportion.", "The states at the Fermi level are averaged over about 0.1 eV.", "A label such as Sc1 counts that element's sites, in the structure's order.", "The formation energy is relative to hcp Sc (ferromagnetic in r²SCAN, unlike the real metal; the moments lower that metal by about 40 meV per Sc atom), fcc Cu and fcc Ag."], "structure": {"cell": {"a": 3.266, "c": 13.267}, "sites": [["Sc", "2g", 0, 0, 0.1211], ["Sc", "2g", 0, 0, 0.3615], ["Cu", "1c", 0.5, 0.5, 0], ["Cu", "2h", 0.5, 0.5, 0.2421], ["Ag", "1d", 0.5, 0.5, 0.5]], "relaxed_in": "r²SCAN", "before_relaxation": {"source": "a guess, made by putting other elements into another crystal's structure, and relaxing or resizing it with learned potentials", "space_group": "P4/mmm", "cell": {"a": 3.28, "c": 13.216}, "sites": [["Sc", "2g", 0, 0, 0.1213], ["Sc", "2g", 0, 0, 0.3619], ["Cu", "1c", 0.5, 0.5, 0], ["Cu", "2h", 0.5, 0.5, 0.2433], ["Ag", "1d", 0.5, 0.5, 0.5]]}}, "values": {"formation_energy_eV_per_atom": -0.266, "energy_above_hull_meV_per_atom": 2, "cohesive_energy_eV_per_atom": 4.1, "band_gap_eV": 0.0, "states_at_fermi_level_per_eV_per_atom": 0.64, "unenhanced_sommerfeld_coefficient_mJ_per_K2_per_mol_of_atoms": 1.5, "density_g_per_cm3": 5.61, "volume_Å3_per_atom": 17.69, "magnetic_order": "none", "dimensions_of_bonding": 3, "is_polar": false, "nearest_neighbours_Å": {"Sc–Cu": 2.8, "Sc–Ag": 2.95}, "neighbours": {"Sc1": "8 Cu at 2.81 Å and 6 Sc (1 at 3.19, 1 at 3.21 and 4 at 3.27 Å)", "Sc2": "4 Cu at 2.80 Å, 4 Ag at 2.95 Å and 6 Sc (1 at 3.19, 4 at 3.27 and 1 at 3.68 Å)", "Cu1": "8 Sc at 2.81 Å and 6 Cu (2 at 3.21 and 4 at 3.27 Å)", "Cu2": "8 Sc (4 at 2.80 and 4 at 2.81 Å) and 5 Cu (1 at 3.21 and 4 at 3.27 Å)", "Ag": "8 Sc at 2.95 Å and 4 Ag at 3.27 Å"}, "shortest_distances_of_other_pairs_Å": {"Cu–Ag": 3.42}, "lowest_mixture_of_other_formulas": [{"formula": "ScCu", "space_group": "Pm-3m", "share_of_atoms": 0.75, "formation_energy_eV_per_atom": -0.27, "structure_is_from": "the Materials Project"}, {"formula": "ScAg", "space_group": "Pm-3m", "share_of_atoms": 0.25, "formation_energy_eV_per_atom": -0.266, "structure_is_from": "the Materials Project"}], "energy_above_that_mixture_meV_per_atom": 2}, "notes_on_the_results": {"notes": ["Another structure of this formula, one from Alexandria in space group Pmmm, lies 12 meV per atom above the crystal.", "The relaxed crystal is itself among the listed phases, one built by analogy with a form of Sc₄PdCu₃.", "No lower state came from starting with parallel or opposed spins."]}, "run_times": {"relaxation_and_ground_state": ["The learned potential PET-MAD, first guess at the structure, which DFT may not use (8 atoms): 10 s on 4 vCPUs (AMD EPYC).", "r²SCAN single point, 11 runs: from 9 s (8 atoms, 256 k-points, light settings) to 31 s (16 atoms, 128 k-points, spin-polarised, light settings) on 4 vCPUs (AMD EPYC), summing to 3.1 min.", "r²SCAN relaxation (8 atoms, 256 k-points, 6 steps): 15 s on 4 vCPUs (AMD EPYC).", "r²SCAN single point with band energies (8 atoms, 288 k-points, bands at 169 k-points): 19 s on 4 vCPUs (AMD EPYC).", "Together these used 15 vCPU-minutes."]}}